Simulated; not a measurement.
{"formula": "BiCuPtS3", "space_group": "P2_12_12_1", "property": "point defect", "of": {"defect": "Sn on Bi's site"}, "method": {"name": "HSE06 supercell at one k-point, with the atoms held where r²SCAN left them after a search in PBEsol, and corrected for its size", "program": "VASP 6.6.1, with our DFT code for the band gap and the permittivities, and pydefect 0.10.1 for the correction", "known_error": "Twenty donors' levels were 0.13 eV from measured ones on average, but the eight deeper than 0.1 eV were 0.3 off and the worst 1.2."}, "notes": ["Charges from +1 to −1 were calculated, in a supercell of 96 atoms whose images lie 12.6 Å apart. There, at one mean-value k-point, away from Γ, VASP relaxed eight defect structures with PBEsol, and then, with r²SCAN, the best at each charge that the defect held. A relaxation stops, often at its first step in the second functional, once it is predicted to gain under 4 meV more in the first or 8 meV in the second, and that gain is counted. One that runs out of steps may have up to 50 meV left. The size correction (after Kumagai and Oba) uses a static permittivity of 26 to 30 by axis.", "This method has missed carriers that trap themselves on low-spin Co in its oxides, so it may miss one on Pt here, and a level near a band edge may in truth be deeper.", "Only the nearest neighbours are listed, so longer bonds may be left out.", "The remaining notes are on the crystal's structure and ground state.", "The ground state's band edges weren't searched for again with spin–orbit coupling, so its gap with that may be too wide. The ground state's two gaps alone don't show whether spin–orbit coupling has inverted the bands.", "r²SCAN puts Cu's and Ag's filled d levels too high, so such a compound's gap is typically 0.6 to 1.1 eV too narrow, and can close.", "With spin–orbit coupling a gap in r²SCAN is usually too narrow, unless the bands are inverted, so it needn't be nearer the real one than the gap without."], "caution": "Some of these results are doubtful; see the notes after them.", "structure": {"cell": {"a": 4.951, "b": 7.755, "c": 12.642}, "sites": [["Bi", "4a", 0.0901, 0.1191, 0.1307], ["Cu", "4a", 0.0226, 0.119, 0.4389], ["Pt", "4a", 0.0049, 0.6324, 0.7496], ["S", "4a", 0.2342, 0.6357, 0.9127], ["S", "4a", 0.2392, 0.1266, 0.9109], ["S", "4a", 0.2379, 0.3809, 0.704]], "relaxed_in": "r²SCAN", "starting_structure": "a calculated one from the Materials Project"}, "values": {"host_band_gap_eV": 1.28, "stable_charges": [0, -1], "further_charges_may_be_stable": true, "transition_levels": [{"charges": "0/-1", "above_valence_band_eV": null, "below_conduction_band_eV": null}]}, "ground_state": {"method": "r²SCAN", "program": "our DFT code", "energy_above_hull_meV_per_atom": 0, "magnetic_order": "none"}, "notes_on_the_results": {"notes": ["VASP then ran HSE06 on three of the defect's structures and on the perfect cell, with the atoms held. Those are the states that were stable in r²SCAN or might become so, and the hybrid hasn't tested any other charge. The valence-band top is the perfect cell's highest level, moved by r²SCAN's step from its k-point to the true top, and the gap of 1.3 eV is HSE06's by our DFT code. These values leave out spin–orbit coupling, which narrows the ground state's gap by 0.21 eV.", "A carrier is widely spread in the hybrid. In so small a cell its exchange with itself and the size correction then make its level too deep, so that isn't settled. In our tests such acceptors came out 0.15 to 0.35 eV deeper than measured.", "A charge of +1 isn't counted, since its last carriers are probably the band's own, which only so small a cell holds near the defect.", "As the Fermi level rises through the gap, the defect's charge seems to go from +1 to 0, then −1. (+1/0) isn't settled, and came out 0.10 eV above the valence-band top and 1.18 eV below the conduction-band bottom. (0/−1) isn't settled, and came out 0.39 eV above the valence-band top and 0.89 eV below the conduction-band bottom.", "Counting from the valence-band top, the study from r²SCAN's energies, in the same gap, has (0/−1) at 0.08 eV.", "At a charge of −1, it has 4 S at 2.67 to 2.96 Å and 2 Pt at 3.13 to 3.17 Å, where Bi had 4 S at 2.68 to 2.88 Å and 2 Pt at 3.16 to 3.21 Å. At a charge of 0, with one unpaired electron, it has 4 S at 2.63 to 2.90 Å and 2 Pt at 3.15 to 3.19 Å, where Bi had 4 S at 2.68 to 2.88 Å and 2 Pt at 3.16 to 3.21 Å. At a charge of +1, it has 4 S at 2.62 to 2.89 Å and 2 Pt at 3.14 to 3.18 Å, where Bi had 4 S at 2.68 to 2.88 Å and 2 Pt at 3.16 to 3.21 Å.", "At a charge of +1 a carrier has a wide orbital, which in so small a cell gains up to 0.07 eV too much by exchange with itself, so it may be bound that much less."]}, "run_times": {"this_property": ["Our DFT code, r²SCAN single point (24 atoms, 24 k-points): 28 s on 4 vCPUs (AMD EPYC).", "Our DFT code, HSE06 single point with band energies (24 atoms, 54 k-points, bands at 7 k-points): 7.6 min on 32 vCPUs (AMD EPYC).", "Our DFT code, r²SCAN single point with band energies (24 atoms, 48 k-points, bands at 4 k-points): 53 s on 4 vCPUs (AMD EPYC).", "Our DFT code, r²SCAN DFPT Γ-point phonons, permittivity and Born charges with their ground state (24 atoms, 96 k-points, 288-point k-mesh for the density and further k-points of its own for the field's response): 14 min on 16 vCPUs (AMD EPYC).", "pydefect, finite-size charge corrections, 10 runs: 2 to 3 s each on 4 vCPUs, summing to 24 s.", "Its runs, timed or not, include those on the perfect crystal, and the semilocal search for the defect's structures."]}}